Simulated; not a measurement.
{"formula": "AuAsS", "space_group": "Pca2_1", "property": "point defect", "of": {"defect": "F on S's site"}, "method": {"name": "r²SCAN+rVV10 supercell at one k-point, searched from several starting structures in PBEsol, corrected for its size, and set against HSE06's band edges", "program": "VASP 6.6.1, with our DFT code for the band edges and the permittivity, and pydefect 0.10.1 for the correction", "known_error": "Twenty donors' levels were 0.15 eV from measured ones on average, but the seven deeper than 0.1 eV were 0.4 off and the worst 1.4; formation energies were 0.5 eV off for Schottky and Frenkel pairs, nearly all in halides, and a like calculation of neutral oxygen vacancies was 0.8 eV off."}, "notes": ["Charges from +1 to −3 were calculated, in a supercell of 48 atoms whose images lie 11.3 Å apart. There, at one mean-value k-point, away from Γ, VASP relaxed 20 defect structures with PBEsol, and then, with r²SCAN+rVV10, the best at each charge that the defect held. A relaxation stops, often at its first step in the second functional, once it is predicted to gain under 4 meV more in the first or 8 meV in the second, and that gain is counted. One that runs out of steps may have up to 50 meV left. The size correction (after Kumagai and Oba) uses a static permittivity of 9 to 21 by axis.", "F₂ is taken as no richer than at 1000 K and 1 bar, and all else is at 0 K.", "Only the nearest neighbours are listed, so longer bonds may be left out."], "caution": "Some of these results are doubtful; see the notes after them.", "structure": {"cell": {"a": 7.948, "b": 5.825, "c": 5.666}, "sites": [["Au", "4a", 0.0016, 0.2494, 0], ["As", "4a", 0.0988, 0.1393, 0.4011], ["S", "4a", 0.0871, 0.6406, 0.1033]], "relaxed_in": "r²SCAN+rVV10", "starting_structure": "a calculated one from the Alexandria database"}, "values": {"host_band_gap_eV": 0.84, "stable_charges": null, "transition_levels": [{"charges": "+1/-1", "above_valence_band_eV": null, "below_conduction_band_eV": null}], "formation_energy_with_fermi_level_at_valence_band_top_eV": {"+1": 1.45, "0": 2.05, "-1": 2.38, "-2": 3.23, "-3": 4.28}, "formation_energy_with_fermi_level_in_mid_gap_eV": 1.87, "growth_for_these_energies": {"favours_the_defect": "most", "chemical_potentials_from_elements_at_0_K_eV": {"F": -3.05, "S": -0.29}, "in_equilibrium_with": ["the phases into which the crystal would decompose, in its place", "elemental Au", "solid As₄S₄ from the Materials Project", "solid Au₂As₃ (structure by analogy)", "solid AsF₃ from the Materials Project"]}, "capture_of_a_carrier": {"charge_before": 0, "captures": "electron", "zero_phonon_line_eV": 0.51, "relaxation_energy_eV": 0.2, "mean_phonon_energy_meV": 14, "huang_rhys_factor": null, "classical_barrier_to_nonradiative_capture_eV": 0.12, "emission_peak_if_radiative_eV": 0.31, "emission_width_at_300_K_eV": 0.24}}, "ground_state": {"method": "r²SCAN+rVV10", "program": "our DFT code", "energy_above_hull_meV_per_atom": 5, "magnetic_order": "none"}, "notes_on_the_results": {"notes": ["Aligned by the mean electrostatic potential, HSE06's valence-band top lies 0.20 eV below r²SCAN+rVV10's, and its conduction-band bottom 0.14 eV above r²SCAN+rVV10's, whose gap is 0.51 eV with the supercell's settings. These values leave out spin–orbit coupling, which hardly changes the ground state's gap. Unless it is said below, a deep level stays put while those edges move, so its depth changes by that edge's shift.", "At a charge of +1, it has 1 As at 1.90 Å and 2 Au at 2.50 to 2.56 Å, where S had 1 As at 2.27 Å and 2 Au at 2.44 Å, and lies 0.4 Å off the site. At a charge of −1, it has 1 As at 1.84 Å, where S had 1 As at 2.27 Å and 2 Au at 2.44 Å (of which 2 Au are now 2.75 to 3.31 Å away), and lies 0.7 Å off the site.", "At a charge of −3 it or the atoms near it can rearrange, but the best such structure that was found misses being stable by 0.20 eV where it comes nearest: it has 1 As at 1.85 Å, where S had 1 As at 2.27 Å and 2 Au at 2.44 Å (of which 2 Au are now 3.14 to 3.35 Å away), and lies 0.9 Å off the site, and one As atom has moved 1.2 Å towards the defect's site.", "These energies put the crystal 5 meV per atom above its competing phases of other formulas, which is within the functional's error, so it is taken as level with them, which narrows the chemical potentials' range or fixes them.", "At a charge of 0 the defect can capture an electron from the conduction-band bottom, which frees 0.51 eV. The atoms then move, by 9.2 amu^½ Å in mass-weighted distance, and give 0.20 eV to phonons, so the emission peaks at 0.31 eV. By the forces that set off that motion, the phonons' mean energy is 14 meV, and so the Huang–Rhys factor is 14. That makes the band 0.12 eV wide at half its height in the cold, and 0.24 eV at 300 K. The two states' parabolas cross 0.12 eV up, which is the classical barrier to capture without light. Any error in HSE06's gap passes into these energies. This capture is at the level (0/−1), 0.34 eV above the valence-band top and 0.51 eV below the conduction-band bottom. That isn't among the levels above, since the state at a charge of 0 misses being stable by 0.13 eV where it comes nearest. In that state, with one unpaired electron and 44% of the atoms' spin on two As, one S and two Au, it has 1 As at 1.83 Å, where S had 1 As at 2.27 Å and 2 Au at 2.44 Å (of which 2 Au are now 2.85 to 3.20 Å away), and lies 0.7 Å off the site. Stiff modes rule the phonons' mean energy, and far softer ones the atoms' motion, so that Huang–Rhys factor can't be trusted. In our tests in GaN, this method's emission peaks were 0.15 to 0.9 eV too low.", "At a charge of −3 at least one starting structure didn't settle, or rearranged the whole cell, and is left out.", "This method gives each carrier all of its band edge's move from r²SCAN to HSE06, or none of it, though a carrier may really take a part. Carriers in a wide orbital are given all of it, which raises the calculated state by 0.2 eV at a charge of 0, and may be too much. That leaves the list of stable charges and the level (+1/−1) unsettled.", "These numbers aren't settled, and are only for information. The charges that came out stable are +1 and −1. Counted from the valence-band top, the runs put the level (+1/−1) at 0.47 eV.", "The remaining notes are on the crystal's structure and ground state.", "At its size, the gap in r²SCAN+rVV10 is typically 20 to 40% too narrow, by our tests, and can be under half the real one."]}, "run_times": {"this_property": ["Our DFT code, r²SCAN single point, 2 runs (12 atoms): 13 s (36 k-points) and 23 s (150 k-points) on 4 vCPUs (AMD EPYC).", "Our DFT code, r²SCAN single point with band energies (12 atoms, 96 k-points, bands at 116 k-points): 12 s on 16 vCPUs (AMD EPYC).", "Our DFT code, r²SCAN single point with band energies, 6 runs (12 atoms): from 18 s (96 k-points, bands at 10 k-points) to 25 s (96 k-points, bands at 22 k-points) on 4 vCPUs (AMD EPYC), summing to 2.0 min.", "Our DFT code, HSE06 single point with band energies (12 atoms, 64 k-points, bands at 4 k-points): 2.4 min on 16 vCPUs (AMD EPYC).", "Our DFT code, r²SCAN DFPT Γ-point phonons, permittivity and Born charges with their ground state (12 atoms, 96 k-points, further k-points of its own for the field's response): 2.0 min on 16 vCPUs (AMD EPYC).", "pydefect, finite-size charge corrections, 24 runs: 2 to 4 s each on 4 vCPUs, summing to 51 s.", "Its runs, timed or not, include those on the perfect crystal, and any on an element, but not those behind its hull of competing phases."]}}